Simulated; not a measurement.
{"material": "VPt₂ on β-Ga₂O₃(001)", "family": "contacts to zinc oxide and gallium oxide", "design": {"semiconductor": "beta-Ga2O3", "face": "(001)", "contact": "VPt2"}, "name": "VPt₂ on β-Ga₂O₃(001)", "semiconductor": "beta-Ga2O3", "semiconductor_face": "(001)", "contact": "VPt2", "contact_structure": "relaxed from COD 1538092", "contact_space_group": "Immm", "spin": "none, so any magnetic order is left out", "terminating_element": null, "segregated_element": null, "method": "Periodic cells of alternating semiconductor and contact, each with two interfaces and its own orientation of the contact, which takes the strain. The learned potential PET-MAD chose each cell's endings and arrangement. The DFT code then relaxed all but the semiconductor's middle in r²SCAN (PAW, 480 eV). A barrier joins r²SCAN's Fermi level to the bulk's HSE06 band edges through the electrostatic potential in that middle. It and the interface energy are means of the cell's two interfaces. The interface energy is against the bulk semiconductor and the strained contact, whose strain energy is the learned potential's, at the chemical potentials given, which are in the middle of any range that is left free, and against the pure element for any added atoms. That with no reservoir has each cell at the potentials that favour it least, of those that the two crystals allow. A relaxation has settled once its forces are under 0.12 eV/Å and the next step promises under 0.03 eV, or once they are under 0.35 eV/Å and two steps have gained under 0.03 eV.", "check_against_measurements": {"summary": "This method failed its comparison with measurements on such contacts. Against published electron barriers of 28 contacts on ZnO and β-Ga₂O₃, it was 0.57 eV off (root mean square), and 0.28 eV too low on average. The difference between two contacts was 0.75 eV off, which is worse than the 0.25 eV of predicting none, as it makes barriers vary with the metal far more than measured ones do. Compounds and interface energies are unchecked. That comparison came before the search was made to favour stoichiometric faces, and a rerun of most of its cases was still worse than predicting none. The calculated gaps of ZnO and β-Ga₂O₃ are only 2.50 and 4.19 eV, against a measured 3.35 (as quoted in Allen's thesis, University of Canterbury, 2008) and 4.88 (as quoted by Mock et al., Physical Review B 96, 245205, 2017), so hole barriers are probably too low. So these values are this method's, and aren't known to be a real contact's.", "properties": {}}, "notes": ["every interface is clean and at 0 K; the search lets the outer 3 to 4 Å of each crystal mix, which for a reactive metal can take up most or all of the contact, as that may be only 11 Å thick", "the search is short and can miss the lowest arrangement, and the barriers have no image lowering or band bending", "the k-mesh is shifted to leave out the zone's centre, so states at a band's very edge aren't sampled; a negative barrier means that the Fermi level lies in the band, and its size is rough", "in choosing the cells, any more or less O than a stoichiometric face has was priced at whichever end of the semiconductor's range of chemical potentials favours it least"], "caution": "Some of these results are doubtful; see the notes after them.", "electron_barrier_eV": 0.61, "hole_barrier_eV": 3.57, "hse06_band_gap_eV": 4.19, "interface_energy_J_per_m2": 1.57, "interface_energy_with_no_reservoir_J_per_m2": 1.85, "values_are": "means over the cells", "cells_without_a_result": 0, "barrier_standard_error_eV": 0.28, "barrier_standard_error_is": "from the difference between a cell's two interfaces", "chemical_potentials_against_the_elements_eV": {"Ga": -2.61, "O": -1.74, "V": -0.9, "Pt": -0.45}, "cells": [{"contact_face": "(011)", "contact_strains_percent": [6.5, -6.8], "area_angstrom2": 37.2, "formula": "Ga33O50Pt25V14", "electron_barrier_eV": 0.46, "hole_barrier_eV": 3.73, "interface_energy_J_per_m2": 1.47, "rough_electron_barriers_at_the_semiconductors_upper_and_lower_faces_from_the_field_in_its_middle_eV": [1.0, -0.08], "k_mesh": [4, 4, 1], "largest_force_eV_per_angstrom": 0.057, "relaxation_settled": true, "thickest_mixed_layer_angstrom": 0.0, "contact_atoms": 39, "contact_atoms_over_3.6_angstrom_from_the_semiconductors": 26, "structure_from_the_learned_potential": {"lattice_angstrom": [[-6.077, 0.0, 0.0], [1.519, -6.128, 0.0], [-1.096, 0.824, 39.333]], "species": ["Pt", "Pt", "Pt", "Pt", "Pt", "Pt", "V", "V", "V", "O", "Ga", "O", "O", "O", "Ga", "Ga", "O", "O", "Ga", "Ga", "O", "O", "O", "O", "Ga", "Ga", "O", "O", "Ga", "Ga", "O", "O", "O", "O", "Ga", "Ga", "O", "O", "Ga", "Ga", "O", "O", "O", "O", "Ga", "Ga", "O", "O", "Ga", "Ga", "O", "O", "O", "O", "Ga", "Ga", "O", "O", "Ga", "Ga", "O", "O", "O", "O", "Ga", "Ga", "O", "O", "Ga", "Ga", "O", "O", "O", "O", "Ga", "Ga", "O", "O", "Ga", "Ga", "O", "O", "O", "O", "Ga", "Ga", "O", "O", "Ga", "Ga", "O", "O", "V", "V", "Pt", "Pt", "Pt", "Pt", "Pt", "Pt", "Pt", "V", "V", "V", "Pt", "Pt", "Pt", "Pt", "Pt", "Pt", "V", "V", "V", "Pt", "Pt", "Pt", "Pt", "Pt", "Pt", "V", "V", "V"], "cartesian_positions_angstrom": [[-0.895, -2.134, -15.472], [-2.248, -4.313, -15.319], [-5.381, -0.186, -15.283], [-4.348, -2.676, -14.372], [0.233, -4.708, -14.112], [-2.847, -0.603, -14.029], [-1.376, -2.824, -13.183], [-3.499, -5.039, -13.129], [-0.876, -0.377, -12.292], [-2.487, -3.758, -12.223], [-4.088, -1.346, -12.051], [-0.202, -2.156, -11.835], [-3.637, -5.977, -11.323], [-0.14, -5.982, -10.712], [-3.16, -2.718, -10.282], [-0.088, -2.85, -10.09], [-4.629, -3.824, -9.886], [-1.646, -3.774, -9.803], [-4.601, -5.681, -9.545], [-1.453, -5.619, -9.344], [-0.007, -1.414, -8.904], [-3.048, -1.405, -8.817], [-3.066, -5.509, -8.217], [0.021, -5.496, -8.089], [-4.551, -1.292, -7.432], [-1.534, -1.29, -7.4], [-4.555, -3.194, -7.156], [-1.514, -3.199, -7.13], [-3.041, -4.181, -6.822], [0.011, -4.156, -6.759], [0.005, -0.937, -6.295], [-3.049, -0.9, -6.27], [-3.041, -4.651, -5.065], [0.003, -4.664, -5.03], [0.0, -1.377, -4.484], [-3.038, -1.377, -4.484], [-4.557, -2.371, -4.196], [-1.519, -2.371, -4.196], [-4.557, -4.28, -3.866], [-1.519, -4.28, -3.866], [0.0, -0.043, -3.178], [-3.038, -0.043, -3.178], [-3.038, -4.115, -2.462], [0.0, -4.115, -2.462], [-3.038, -6.005, -1.775], [0.0, -6.005, -1.775], [-4.557, -1.787, -1.445], [-1.519, -1.787, -1.445], [-3.038, -2.78, -1.156], [0.0, -2.78, -1.156], [-4.557, -5.652, -0.616], [-1.519, -5.652, -0.616], [-3.038, -3.248, 0.616], [0.0, -3.248, 0.616], [-4.557, -6.119, 1.156], [-1.519, -6.119, 1.156], [-4.557, -0.985, 1.445], [-1.519, -0.985, 1.445], [-4.557, -2.894, 1.775], [-1.519, -2.894, 1.775], [-4.557, -4.785, 2.462], [-1.519, -4.785, 2.462], [-3.038, -2.729, 3.178], [0.0, -2.729, 3.178], [-3.038, -4.619, 3.866], [0.0, -4.619, 3.866], [-4.557, -0.401, 4.196], [-1.519, -0.401, 4.196], [-3.038, -1.394, 4.484], [0.0, -1.394, 4.484], [-4.557, -4.245, 5.034], [-1.518, -4.236, 5.027], [-3.033, -1.838, 6.28], [-0.007, -1.837, 6.286], [-1.52, -4.738, 6.767], [-4.551, -4.743, 6.783], [-3.032, -5.722, 7.098], [-0.002, -5.701, 7.124], [-4.557, -1.486, 7.421], [-1.521, -1.471, 7.438], [-4.55, -3.384, 8.079], [-1.537, -3.411, 8.099], [-3.016, -1.376, 8.872], [-0.032, -1.365, 8.901], [-0.0, -3.273, 9.365], [-3.031, -3.295, 9.454], [-3.131, -5.168, 9.761], [0.03, -5.12, 9.829], [-3.065, 0.011, 10.161], [-0.032, -0.057, 10.358], [-4.566, -2.863, 10.643], [-1.481, -3.186, 10.754], [-0.871, -3.887, 12.296], [-4.787, -2.369, 12.314], [-3.303, -0.147, 12.51], [-0.632, -0.843, 12.63], [-4.265, -4.627, 13.426], [-2.6, -2.521, 13.579], [-0.03, -2.932, 14.573], [-4.654, -0.85, 14.704], [-1.641, -4.889, 14.733], [0.764, -5.216, 15.8], [-3.778, -3.211, 15.819], [-2.3, -1.091, 15.841], [-1.409, -3.447, 17.033], [0.087, -1.394, 16.989], [-2.932, -5.496, 17.074], [-3.402, -1.854, 18.093], [-0.356, -5.946, 18.117], [-4.933, -3.892, 18.087], [-5.57, -0.101, 19.309], [-2.545, -4.177, 19.326], [-0.998, -2.154, 19.3], [-0.135, -4.483, 20.5], [-4.677, -2.442, 20.492], [-3.188, -0.376, 20.514], [-2.114, -2.876, 21.58], [-0.583, -0.85, 21.566], [-3.672, -4.904, 21.622], [-4.313, -1.104, 22.782], [-1.295, -5.152, 22.818], [0.312, -3.233, 22.756]]}, "structure_relaxed_in_r2scan": {"lattice_angstrom": [[-6.077, 0.0, 0.0], [1.519, -6.128, 0.0], [-1.108, 0.746, 39.23]], "species": ["Pt", "Pt", "Pt", "Pt", "Pt", "Pt", "V", "V", "V", "O", "Ga", "O", "O", "O", "Ga", "Ga", "O", "O", "Ga", "Ga", "O", "O", "O", "O", "Ga", "Ga", "O", "O", "Ga", "Ga", "O", "O", "O", "O", "Ga", "Ga", "O", "O", "Ga", "Ga", "O", "O", "O", "O", "Ga", "Ga", "O", "O", "Ga", "Ga", "O", "O", "O", "O", "Ga", "Ga", "O", "O", "Ga", "Ga", "O", "O", "O", "O", "Ga", "Ga", "O", "O", "Ga", "Ga", "O", "O", "O", "O", "Ga", "Ga", "O", "O", "Ga", "Ga", "O", "O", "O", "O", "Ga", "Ga", "O", "O", "Ga", "Ga", "O", "O", "V", "V", "Pt", "Pt", "Pt", "Pt", "Pt", "Pt", "Pt", "V", "V", "V", "Pt", "Pt", "Pt", "Pt", "Pt", "Pt", "V", "V", "V", "Pt", "Pt", "Pt", "Pt", "Pt", "Pt", "V", "V", "V"], "cartesian_positions_angstrom": [[-0.861, -2.013, -15.346], [-2.167, -4.244, -15.27], [-5.415, -0.032, -15.293], [-4.221, -2.61, -14.291], [0.258, -4.563, -14.036], [-2.9, -0.418, -13.976], [-1.433, -2.855, -13.128], [-3.445, -5.026, -13.062], [-0.869, -0.358, -12.387], [-2.573, -3.712, -12.054], [-4.082, -1.293, -11.998], [-0.305, -2.132, -11.77], [-3.638, -5.953, -11.255], [-0.119, -5.966, -10.704], [-3.15, -2.749, -10.288], [-0.089, -2.827, -10.061], [-4.636, -3.79, -9.818], [-1.629, -3.749, -9.697], [-4.618, -5.668, -9.568], [-1.438, -5.62, -9.369], [-0.009, -1.403, -8.85], [-3.042, -1.4, -8.789], [-3.058, -5.506, -8.201], [0.012, -5.49, -8.064], [-4.55, -1.274, -7.439], [-1.533, -1.275, -7.401], [-4.552, -3.177, -7.096], [-1.516, -3.175, -7.05], [-3.039, -4.179, -6.831], [0.01, -4.149, -6.761], [0.008, -0.92, -6.271], [-3.05, -0.885, -6.25], [-3.041, -4.636, -5.048], [0.004, -4.648, -5.012], [0.0, -1.377, -4.484], [-3.038, -1.377, -4.484], [-4.557, -2.371, -4.196], [-1.519, -2.371, -4.196], [-4.557, -4.28, -3.866], [-1.519, -4.28, -3.866], [0.0, -0.043, -3.178], [-3.038, -0.043, -3.178], [-3.038, -4.115, -2.462], [0.0, -4.115, -2.462], [-3.038, -6.005, -1.775], [0.0, -6.005, -1.775], [-4.557, -1.787, -1.445], [-1.519, -1.787, -1.445], [-3.038, -2.78, -1.156], [0.0, -2.78, -1.156], [-4.557, -5.652, -0.616], [-1.519, -5.652, -0.616], [-3.038, -3.248, 0.616], [0.0, -3.248, 0.616], [-4.557, -6.119, 1.156], [-1.519, -6.119, 1.156], [-4.557, -0.985, 1.445], [-1.519, -0.985, 1.445], [-4.557, -2.894, 1.775], [-1.519, -2.894, 1.775], [-4.557, -4.785, 2.462], [-1.519, -4.785, 2.462], [-3.038, -2.729, 3.178], [0.0, -2.729, 3.178], [-3.038, -4.619, 3.866], [0.0, -4.619, 3.866], [-4.557, -0.401, 4.196], [-1.519, -0.401, 4.196], [-3.038, -1.394, 4.484], [0.0, -1.394, 4.484], [-4.557, -4.265, 5.018], [-1.52, -4.255, 5.009], [-3.038, -1.851, 6.259], [-0.005, -1.85, 6.265], [-1.524, -4.745, 6.772], [-4.556, -4.752, 6.79], [-3.036, -5.74, 7.047], [-0.006, -5.728, 7.05], [-4.559, -1.5, 7.431], [-1.523, -1.491, 7.438], [-4.558, -3.393, 8.066], [-1.539, -3.414, 8.078], [-3.026, -1.379, 8.838], [-0.035, -1.374, 8.868], [-0.0, -3.28, 9.379], [-3.039, -3.294, 9.473], [-3.138, -5.175, 9.727], [0.023, -5.147, 9.734], [-3.067, 0.014, 10.146], [-0.048, -0.046, 10.328], [-4.574, -2.879, 10.656], [-1.491, -3.187, 10.712], [-0.964, -3.871, 12.309], [-4.802, -2.351, 12.337], [-3.246, -0.142, 12.504], [-0.571, -0.779, 12.644], [-4.13, -4.619, 13.476], [-2.548, -2.489, 13.584], [0.027, -2.952, 14.58], [-4.603, -0.872, 14.676], [-1.543, -4.93, 14.748], [0.812, -5.216, 15.81], [-3.752, -3.167, 15.832], [-2.244, -1.081, 15.864], [-1.397, -3.423, 17.033], [0.122, -1.39, 16.954], [-2.89, -5.491, 17.065], [-3.376, -1.821, 18.094], [-0.297, -5.938, 18.124], [-4.911, -3.862, 18.066], [-5.518, -0.084, 19.289], [-2.53, -4.142, 19.299], [-0.96, -2.134, 19.281], [-0.112, -4.454, 20.482], [-4.639, -2.424, 20.459], [-3.142, -0.357, 20.511], [-2.079, -2.845, 21.559], [-0.522, -0.847, 21.556], [-3.64, -4.881, 21.565], [-4.262, -1.086, 22.733], [-1.316, -5.105, 22.799], [0.361, -3.181, 22.706]]}}, {"contact_face": "(011)", "contact_strains_percent": [6.5, -6.8], "area_angstrom2": 37.2, "formula": "Ga32O48Pt25V13", "electron_barrier_eV": 0.77, "hole_barrier_eV": 3.42, "interface_energy_J_per_m2": 1.66, "rough_electron_barriers_at_the_semiconductors_upper_and_lower_faces_from_the_field_in_its_middle_eV": [0.87, 0.66], "k_mesh": [4, 4, 1], "largest_force_eV_per_angstrom": 0.087, "relaxation_settled": true, "thickest_mixed_layer_angstrom": 0.0, "contact_atoms": 38, "contact_atoms_over_3.6_angstrom_from_the_semiconductors": 27, "structure_from_the_learned_potential": {"lattice_angstrom": [[-6.077, 0.0, 0.0], [1.519, -6.128, 0.0], [2.985, -2.178, 38.505]], "species": ["Pt", "Pt", "Pt", "Pt", "Pt", "Pt", "Pt", "V", "V", "O", "O", "Ga", "Ga", "O", "O", "Ga", "Ga", "O", "O", "O", "O", "Ga", "Ga", "O", "O", "Ga", "Ga", "O", "O", "O", "O", "Ga", "Ga", "O", "O", "Ga", "Ga", "O", "O", "O", "O", "Ga", "Ga", "O", "O", "Ga", "Ga", "O", "O", "O", "O", "Ga", "Ga", "O", "O", "Ga", "Ga", "O", "O", "O", "O", "Ga", "Ga", "O", "O", "Ga", "Ga", "O", "O", "O", "O", "Ga", "Ga", "O", "O", "Ga", "Ga", "O", "O", "O", "O", "Ga", "Ga", "O", "O", "Ga", "Ga", "O", "O", "V", "V", "Pt", "Pt", "Pt", "Pt", "Pt", "Pt", "V", "V", "V", "Pt", "Pt", "Pt", "Pt", "Pt", "Pt", "V", "V", "V", "Pt", "Pt", "Pt", "Pt", "Pt", "Pt", "V", "V", "V"], "cartesian_positions_angstrom": [[-0.657, -3.129, -14.652], [-5.156, -1.084, -14.653], [-2.11, -5.178, -14.408], [-4.658, -4.79, -13.418], [-1.706, -0.683, -13.32], [-2.937, -2.908, -12.866], [0.403, -2.372, -12.412], [-4.173, -0.397, -12.334], [-0.848, -4.597, -12.096], [-0.081, -5.729, -10.753], [-3.022, -5.962, -10.686], [-3.056, -2.736, -10.393], [0.093, -2.735, -10.103], [-1.498, -3.794, -10.031], [-4.466, -3.748, -9.666], [-4.592, -5.619, -9.516], [-1.512, -5.657, -9.38], [-3.001, -1.441, -8.939], [-0.016, -1.372, -8.843], [-3.016, -5.519, -8.095], [0.0, -5.498, -8.096], [-1.518, -1.294, -7.434], [-4.562, -1.274, -7.407], [-1.512, -3.208, -7.202], [-4.566, -3.164, -7.068], [-3.043, -4.154, -6.8], [0.002, -4.165, -6.771], [-0.011, -0.924, -6.274], [-3.028, -0.944, -6.29], [-3.034, -4.645, -5.047], [-0.006, -4.66, -5.03], [0.0, -1.377, -4.484], [-3.038, -1.377, -4.484], [-4.557, -2.371, -4.196], [-1.519, -2.371, -4.196], [-4.557, -4.28, -3.866], [-1.519, -4.28, -3.866], [0.0, -0.043, -3.178], [-3.038, -0.043, -3.178], [-3.038, -4.115, -2.462], [0.0, -4.115, -2.462], [-3.038, -6.005, -1.775], [0.0, -6.005, -1.775], [-4.557, -1.787, -1.445], [-1.519, -1.787, -1.445], [-3.038, -2.78, -1.156], [0.0, -2.78, -1.156], [-4.557, -5.652, -0.616], [-1.519, -5.652, -0.616], [-3.038, -3.248, 0.616], [0.0, -3.248, 0.616], [-4.557, -6.119, 1.156], [-1.519, -6.119, 1.156], [-4.557, -0.985, 1.445], [-1.519, -0.985, 1.445], [-4.557, -2.894, 1.775], [-1.519, -2.894, 1.775], [-4.557, -4.785, 2.462], [-1.519, -4.785, 2.462], [-3.038, -2.729, 3.178], [0.0, -2.729, 3.178], [-3.038, -4.619, 3.866], [0.0, -4.619, 3.866], [-4.557, -0.401, 4.196], [-1.519, -0.401, 4.196], [-3.038, -1.394, 4.484], [0.0, -1.394, 4.484], [-4.558, -4.243, 5.03], [-1.518, -4.234, 5.028], [-3.032, -1.838, 6.279], [-0.005, -1.824, 6.294], [-1.518, -4.74, 6.765], [-4.557, -4.746, 6.774], [-0.003, -5.704, 7.119], [-3.035, -5.709, 7.113], [-4.559, -1.476, 7.432], [-1.516, -1.467, 7.448], [-4.563, -3.392, 8.065], [-1.52, -3.416, 8.105], [-3.031, -1.377, 8.842], [-0.017, -1.357, 8.945], [-3.046, -3.313, 9.378], [-0.0, -3.278, 9.406], [0.03, -5.137, 9.837], [-3.079, -5.153, 9.815], [-3.04, 0.002, 10.148], [-0.008, -0.028, 10.439], [-4.555, -2.996, 10.615], [-1.523, -2.973, 10.72], [-4.316, -2.491, 12.254], [-1.716, -2.483, 12.364], [-3.109, -0.424, 12.492], [0.094, -0.665, 12.862], [-3.153, -4.307, 13.552], [0.001, -3.345, 13.996], [-0.887, -5.652, 14.804], [-3.994, -1.812, 14.741], [-1.946, -3.486, 15.817], [-3.286, -5.679, 15.87], [-0.321, -1.469, 15.841], [0.42, -5.333, 17.053], [-2.7, -1.185, 17.029], [-4.245, -3.245, 16.996], [-5.238, -0.795, 18.153], [-0.708, -2.819, 18.08], [-2.231, -4.843, 18.108], [-3.12, -2.505, 19.284], [-4.621, -4.557, 19.314], [-0.052, -6.617, 19.306], [-0.918, -4.283, 20.519], [-2.439, -6.32, 20.536], [0.57, -2.225, 20.538], [1.055, -5.872, 21.587], [-1.982, -1.777, 21.586], [-3.504, -3.821, 21.525], [-4.356, -1.524, 22.8], [0.246, -3.6, 22.862], [-1.287, -5.599, 22.83]]}, "structure_relaxed_in_r2scan": {"lattice_angstrom": [[-6.077, 0.0, 0.0], [1.519, -6.128, 0.0], [2.934, -2.175, 38.423]], "species": ["Pt", "Pt", "Pt", "Pt", "Pt", "Pt", "Pt", "V", "V", "O", "O", "Ga", "Ga", "O", "O", "Ga", "Ga", "O", "O", "O", "O", "Ga", "Ga", "O", "O", "Ga", "Ga", "O", "O", "O", "O", "Ga", "Ga", "O", "O", "Ga", "Ga", "O", "O", "O", "O", "Ga", "Ga", "O", "O", "Ga", "Ga", "O", "O", "O", "O", "Ga", "Ga", "O", "O", "Ga", "Ga", "O", "O", "O", "O", "Ga", "Ga", "O", "O", "Ga", "Ga", "O", "O", "O", "O", "Ga", "Ga", "O", "O", "Ga", "Ga", "O", "O", "O", "O", "Ga", "Ga", "O", "O", "Ga", "Ga", "O", "O", "V", "V", "Pt", "Pt", "Pt", "Pt", "Pt", "Pt", "V", "V", "V", "Pt", "Pt", "Pt", "Pt", "Pt", "Pt", "V", "V", "V", "Pt", "Pt", "Pt", "Pt", "Pt", "Pt", "V", "V", "V"], "cartesian_positions_angstrom": [[-0.633, -3.094, -14.646], [-5.024, -1.118, -14.588], [-2.055, -5.161, -14.362], [-4.599, -4.771, -13.398], [-1.609, -0.687, -13.405], [-2.949, -2.83, -12.865], [0.386, -2.376, -12.398], [-4.096, -0.423, -12.305], [-0.721, -4.621, -12.124], [-0.098, -5.73, -10.73], [-3.032, -5.965, -10.67], [-3.072, -2.762, -10.382], [0.069, -2.733, -10.093], [-1.518, -3.779, -9.972], [-4.485, -3.752, -9.633], [-4.596, -5.624, -9.528], [-1.533, -5.643, -9.376], [-3.021, -1.436, -8.9], [-0.022, -1.371, -8.813], [-3.022, -5.512, -8.071], [-0.011, -5.493, -8.08], [-1.526, -1.278, -7.437], [-4.561, -1.266, -7.418], [-1.517, -3.188, -7.138], [-4.571, -3.152, -7.024], [-3.048, -4.146, -6.803], [-0.001, -4.16, -6.777], [-0.011, -0.915, -6.257], [-3.033, -0.934, -6.269], [-3.035, -4.628, -5.029], [-0.005, -4.641, -5.015], [0.0, -1.377, -4.484], [-3.038, -1.377, -4.484], [-4.557, -2.371, -4.196], [-1.519, -2.371, -4.196], [-4.557, -4.28, -3.866], [-1.519, -4.28, -3.866], [0.0, -0.043, -3.178], [-3.038, -0.043, -3.178], [-3.038, -4.115, -2.462], [0.0, -4.115, -2.462], [-3.038, -6.005, -1.775], [0.0, -6.005, -1.775], [-4.557, -1.787, -1.445], [-1.519, -1.787, -1.445], [-3.038, -2.78, -1.156], [0.0, -2.78, -1.156], [-4.557, -5.652, -0.616], [-1.519, -5.652, -0.616], [-3.038, -3.248, 0.616], [0.0, -3.248, 0.616], [-4.557, -6.119, 1.156], [-1.519, -6.119, 1.156], [-4.557, -0.985, 1.445], [-1.519, -0.985, 1.445], [-4.557, -2.894, 1.775], [-1.519, -2.894, 1.775], [-4.557, -4.785, 2.462], [-1.519, -4.785, 2.462], [-3.038, -2.729, 3.178], [0.0, -2.729, 3.178], [-3.038, -4.619, 3.866], [0.0, -4.619, 3.866], [-4.557, -0.401, 4.196], [-1.519, -0.401, 4.196], [-3.038, -1.394, 4.484], [0.0, -1.394, 4.484], [-4.558, -4.266, 5.015], [-1.518, -4.258, 5.014], [-3.032, -1.854, 6.26], [-0.005, -1.845, 6.271], [-1.52, -4.757, 6.77], [-4.557, -4.762, 6.778], [-0.003, -5.728, 7.071], [-3.035, -5.736, 7.06], [-4.561, -1.499, 7.441], [-1.512, -1.488, 7.452], [-4.561, -3.412, 8.053], [-1.518, -3.432, 8.092], [-3.029, -1.388, 8.81], [-0.011, -1.374, 8.898], [-3.038, -3.324, 9.387], [-0.003, -3.296, 9.412], [0.024, -5.157, 9.814], [-3.068, -5.172, 9.777], [-3.039, -0.027, 10.16], [-0.003, -0.023, 10.429], [-4.552, -3.009, 10.599], [-1.519, -2.975, 10.715], [-4.37, -2.441, 12.238], [-1.7, -2.438, 12.368], [-3.123, -0.43, 12.506], [0.104, -0.605, 12.879], [-3.194, -4.284, 13.55], [-0.013, -3.309, 13.984], [-0.9, -5.586, 14.767], [-3.996, -1.836, 14.731], [-1.994, -3.438, 15.759], [-3.248, -5.651, 15.841], [-0.328, -1.419, 15.833], [0.436, -5.3, 17.003], [-2.7, -1.138, 16.99], [-4.227, -3.213, 17.0], [-5.244, -0.764, 18.116], [-0.718, -2.787, 18.02], [-2.227, -4.82, 18.062], [-3.093, -2.49, 19.265], [-4.627, -4.513, 19.284], [-0.044, -6.591, 19.246], [-0.923, -4.254, 20.45], [-2.407, -6.319, 20.473], [0.573, -2.203, 20.478], [1.073, -5.864, 21.506], [-1.971, -1.765, 21.579], [-3.502, -3.797, 21.476], [-4.394, -1.447, 22.723], [0.245, -3.584, 22.753], [-1.261, -5.616, 22.757]]}}], "notes_on_the_results": {"notes": ["at electron barriers under 0.31 eV the Fermi level is inside r²SCAN's own conduction band, whose electrons may hold the barrier up", "the search could add or remove atoms at the chemical potentials given, as if from a reservoir, and the interface energy includes what that gained; had the two crystals been their only source, with pure elements left over, the same cells would give 1.85 J/m², or less if those elements reacted in turn", "the valence edge is the highest level on the k-mesh, without spin–orbit coupling, so the gap and the hole barrier may be a little over this method's converged values"]}, "run_times": ["structure search with the learned potential PET-MAD, 2 runs (118 to 122 atoms): 388 to 786 s each on 16 vCPUs (AMD EPYC, Intel Xeon).", "r²SCAN relaxation, 2 runs (118 to 122 atoms): 240 to 308 s each on 16 vCPUs (Intel Xeon).", "r²SCAN single point (122 atoms): 419 s on 16 vCPUs (Intel Xeon).", "r²SCAN single point (118 atoms): 127 s on 16 vCPUs (Intel Xeon)."]}